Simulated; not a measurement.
{"formula": "Cs3InS3", "space_group": "C2/m", "property": "phonon spectrum", "method": {"name": "harmonic phonons by finite displacements in r²SCAN+rVV10", "program": "The DFT code for the forces and phonopy 4.13 for the interpolation, with our own scripts for the force constants and sums", "known_error": "In our tests of r²SCAN on insulators without moments, the highest optical frequency at Γ, without any longitudinal shift, was typically 1.3% from the measured one (91 crystals) and the entropy at 298 K 1.2% (62), with nine in ten within about 6 and 4%, but one soft polar mode was 30% too low."}, "notes": ["The force constants are from frozen waves at 6 distinct wavevectors, on a superlattice that is at least 16 Å across.", "The LO–TO splitting is from Born charges and ε∞ found by perturbation theory with r²SCAN.", "The optical frequencies at Γ are without the shift of the longitudinal modes.", "The sums over the modes are given whether or not the crystal survives to each temperature, and leave out anharmonicity and thermal expansion.", "An instability between the calculated wavevectors could be missed, as could a weak one to a uniform strain.", "The Debye temperature is that of a Debye spectrum with the same mean frequency, and can lie far from the usual one, which rests on the sound waves.", "The dispersion's lines are in the reciprocal axes of the conventional cell, and run from Γ up to the wave that doubles the primitive cell. A point with * is interpolated, which is least sure for the lowest branches, and can make a real mode imaginary. At ζ = 0 the longitudinal modes have their shift for that direction.", "Wavevectors q are in the reciprocal axes of the conventional cell. After ≡ comes the shortest equivalent one.", "The remaining notes are on the crystal's structure and ground state.", "The gap in r²SCAN+rVV10 is typically 20 to 30% too narrow, by our tests."], "caution": "Some of these results are doubtful; see the notes after them.", "structure": {"cell": {"a": 9.286, "b": 13.685, "c": 8.323, "beta": 103.55}, "sites": [["Cs", "4g", 0, 0.1741, 0], ["Cs", "4h", 0, 0.2572, 0.5], ["Cs", "4i", 0.3847, 0, 0.1492], ["In", "4i", 0.1688, 0, 0.6523], ["S", "4i", 0.1036, 0, 0.3396], ["S", "8j", 0.2063, 0.3538, 0.2201]], "relaxed_in": "r²SCAN+rVV10", "starting_structure": "a calculated one, made by putting other elements into a structure from the Materials Project or the Crystallography Open Database and relaxing it with the learned potential PET-OMat"}, "values": {"has_imaginary_modes": null, "highest_frequency_cm-1": 347, "optical_frequencies_at_gamma_cm-1": [32, 38, 43, 44, 46, 48, 48, 51, 53, 53, 59, 59, 63, 65, 74, 80, 82, 85, 91, 92, 93, 114, 122, 124, 130, 133, 140, 141, 157, 160, 175, 239, 260, 272, 307, 318, 319, 322, 330], "highest_longitudinal_frequency_at_gamma_cm-1": 347, "frequencies_at_zone_boundary_cm-1": {"q = (1, 0, 1/2) ≡ (0, 1, 1/2)": [8, 27, 36, 37, 40, 40, 44, 46, 48, 51, 52, 53, 56, 59, 61, 62, 69, 69, 77, 78, 81, 82, 91, 104, 109, 119, 127, 131, 139, 140, 146, 165, 168, 172, 238, 262, 279, 308, 320, 321, 331, 331], "q = (1/2, 1/2, 1/2)": [15, 28, 29, 36, 41, 45, 45, 47, 48, 52, 55, 55, 57, 57, 62, 62, 66, 74, 76, 79, 82, 83, 91, 96, 113, 117, 125, 128, 134, 143, 149, 158, 167, 181, 237, 265, 278, 310, 319, 319, 328, 333], "q = (1, 0, 0) ≡ (0, 1, 0)": [15, 26, 34, 34, 34, 45, 46, 46, 47, 49, 50, 52, 58, 59, 61, 68, 68, 73, 75, 78, 79, 92, 93, 94, 111, 124, 126, 127, 134, 140, 141, 157, 173, 179, 239, 263, 272, 308, 316, 319, 338, 338], "q = (1/2, 1/2, 0)": [20, 31, 34, 35, 36, 46, 46, 48, 49, 52, 53, 55, 57, 59, 61, 62, 69, 72, 74, 75, 78, 81, 94, 99, 112, 121, 125, 128, 138, 140, 143, 164, 171, 175, 239, 266, 279, 308, 318, 325, 326, 336], "q = (0, 0, 1/2)": [26, 31, 32, 34, 37, 46, 46, 46, 49, 50, 52, 54, 58, 59, 59, 61, 66, 69, 69, 75, 78, 84, 94, 105, 114, 118, 128, 129, 140, 143, 144, 157, 173, 174, 239, 265, 289, 307, 319, 321, 329, 329]}, "dispersion_cm-1": {"(ζ, 0, 0)": {"ζ = 0": [0, 0, 0, 32, 38, 44, 44, 46, 48, 48, 52, 53, 53, 59, 60, 63, 65, 74, 80, 83, 85, 92, 93, 94, 114, 122, 123, 130, 133, 140, 143, 160, 175, 179, 239, 269, 285, 307, 319, 322, 330, 330], "ζ = 1/2*": [17, 31, 34, 36, 40, 42, 44, 48, 48, 51, 52, 54, 60, 60, 61, 64, 68, 72, 73, 73, 81, 82, 92, 99, 112, 120, 126, 126, 139, 140, 143, 164, 169, 176, 239, 267, 281, 308, 318, 324, 329, 333], "ζ = 1": [15, 26, 34, 34, 34, 45, 46, 46, 47, 49, 50, 52, 58, 59, 61, 68, 68, 73, 75, 78, 79, 92, 93, 94, 111, 124, 126, 127, 134, 140, 141, 157, 173, 179, 239, 263, 272, 308, 316, 319, 338, 338]}, "(0, ζ, 0)": {"ζ = 0": [0, 0, 0, 32, 38, 43, 46, 47, 48, 48, 51, 53, 53, 59, 59, 63, 65, 74, 82, 85, 91, 92, 92, 93, 114, 123, 124, 130, 133, 140, 141, 157, 175, 175, 239, 260, 271, 307, 318, 319, 330, 347], "ζ = 1/2*": [11, 19, 25, 31, 39, 44, 45, 46, 48, 50, 51, 54, 55, 56, 60, 63, 67, 73, 78, 84, 87, 90, 92, 94, 112, 124, 124, 129, 134, 139, 141, 158, 173, 179, 239, 261, 271, 308, 317, 319, 333, 344], "ζ = 1": [15, 26, 34, 34, 34, 45, 46, 46, 47, 49, 50, 52, 58, 59, 61, 68, 68, 73, 75, 78, 79, 92, 93, 94, 111, 124, 126, 127, 134, 140, 141, 157, 173, 179, 239, 263, 272, 308, 316, 319, 338, 338]}, "(0, 0, ζ)": {"ζ = 0": [0, 0, 0, 32, 38, 44, 44, 46, 48, 48, 51, 53, 53, 59, 60, 63, 65, 74, 80, 85, 87, 92, 93, 95, 114, 122, 123, 130, 133, 140, 146, 160, 173, 175, 239, 265, 289, 307, 319, 322, 328, 330], "ζ = 1/4*": [16, 18, 28, 34, 40, 41, 44, 46, 48, 48, 52, 53, 56, 59, 60, 64, 64, 73, 75, 78, 85, 86, 93, 101, 114, 119, 126, 130, 136, 142, 145, 159, 173, 175, 239, 265, 289, 307, 319, 321, 328, 330], "ζ = 1/2": [26, 31, 32, 34, 37, 46, 46, 46, 49, 50, 52, 54, 58, 59, 59, 61, 66, 69, 69, 75, 78, 84, 94, 105, 114, 118, 128, 129, 140, 143, 144, 157, 173, 174, 239, 265, 289, 307, 319, 321, 329, 329]}}, "density_of_states": {"bin_width_cm-1": 20, "percent_of_modes": [2, 9, 22, 14, 8, 5, 8, 6, 6, 0, 0, 2, 0, 4, 1, 6, 6, 0]}, "mean_frequency_cm-1": 123, "mean_frequency_by_element_cm-1": {"Cs": 56, "In": 129, "S": 189}, "debye_temperature_of_the_mean_frequency_K": 237, "widest_gap_cm-1": 55, "branch_groups": [{"branches": 34, "range_cm-1": [0, 181], "kinetic_energy_percent": {"Cs": 53, "S": 33, "In": 14}}, {"branches": 1, "range_cm-1": [236, 239], "kinetic_energy_percent": {"S": 91}}, {"branches": 2, "range_cm-1": [260, 294], "kinetic_energy_percent": {"S": 80, "In": 19}}, {"branches": 5, "range_cm-1": [307, 347], "kinetic_energy_percent": {"S": 86, "In": 14}}], "zero_point_energy_meV_per_atom": 23.0, "vibrational_free_energy_meV_per_atom": {"50 K": 21, "100 K": 12, "200 K": -18, "298 K": -60, "600 K": -232, "1000 K": -520}, "vibrational_entropy_J_per_K_mol_atoms": {"50 K": 10.5, "100 K": 21.7, "200 K": 36.3, "298 K": 45.6, "600 K": 62.6, "1000 K": 75.3}, "isochoric_heat_capacity_J_per_K_mol_atoms": {"50 K": 13.1, "100 K": 18.9, "200 K": 22.7, "298 K": 23.9, "600 K": 24.7, "1000 K": 24.8}, "isochoric_specific_heat_at_298_K_J_per_g_K": 0.274, "mean_on_site_force_constant_N_per_m": {"Cs": 29, "In": 169, "S": 84}, "rms_displacement_along_one_axis_at_298_K_Å": null, "rms_displacement_along_one_axis_at_0_K_Å": null, "rms_displacement_by_axis_at_298_K_Å": null}, "ground_state": {"method": "r²SCAN+rVV10", "program": "dft", "energy_above_hull_meV_per_atom": 0, "magnetic_order": "none"}, "notes_on_the_results": {"notes": ["The mode of 8 cm⁻¹ at q = (1, 0, 1/2) ≡ (0, 1, 1/2) is within the calculation's noise of zero, and so might be imaginary.", "The zone's boundary is listed only where a wave doubles the cell. The softest mode there has 82% of its kinetic energy on Cs and 14% on S. Cs moves furthest.", "A mode at Γ or on the zone's boundary is too soft, beside the calculation's noise, to be sure of its frequency or that it's real, so the displacements are unsettled and may be far off, and the sums at 50 to 200 K are less sure than the rest.", "The remaining notes are on the crystal's structure and ground state.", "Learned potentials relaxed some other structures of this formula and put them higher, and DFT didn't calculate them, so one may still be lower."]}, "run_times": {"this_property": ["r²SCAN+rVV10 single point (14 atoms, 40 k-points): 41 s on 4 vCPUs (Intel Xeon).", "r²SCAN+rVV10 single point, 105 runs: from 8 s (14 atoms, 40 k-points) to 46 s (28 atoms, 20 k-points) on 16 vCPUs, summing to 47 min.", "r²SCAN DFPT permittivity and Born charges with their ground state (14 atoms, 30 k-points, further k-points of its own for the field's response): 23 s on 16 vCPUs (Intel Xeon).", "phonopy, phonon spectrum and thermal properties from given force constants (14 atoms): 6 s on 4 vCPUs (Intel Xeon).", "phonopy, phonon density of states from given force constants (14 atoms): 2 s on 4 vCPUs (Intel Xeon).", "phonopy, phonon dispersion from given force constants (14 atoms): 2 s on 4 vCPUs (Intel Xeon).", "Together these used 13 vCPU-hours."]}}